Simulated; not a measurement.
{"material": "amorphous Sb₅₄Se₄₆", "nominal_atomic_percent": {"Sb": 54.0, "Se": 46.0}, "how_its_cells_were_made": "A learned potential (a NEP) cooled 6 melts of about 100 atoms (starting temperature 1200 K) at 0.7 K/ps, under 0.3 GPa, and another, PET-MAD, annealed them. VASP, in r²SCAN+rVV10 without spin, then relaxed each glass's atoms and volume at 0 K. The melts were cooled under a load, which was chosen to bring six trial glasses near their measured densities. So fast a quench leaves more disorder than a real glass has, and the composition may really crystallise or unmix.", "cell": "Number 4 of 6. One cell's values scatter about the glass's.", "atoms_in_the_cell": {"Sb": 54, "Se": 46}, "structure": {"method": "A learned potential's quench, last relaxed in r²SCAN+rVV10 by our DFT code.", "cubic_cell_side_angstrom": 14.488, "positions_angstrom": {"Sb": [[9.86, 10.68, 11.34], [9.53, 6.91, 0.84], [7.04, 3.74, 13.93], [3.42, 11.74, 2.06], [7.69, 11.94, 3.67], [11.64, 14.09, 8.29], [6.16, 13.57, 7.78], [9.77, 4.6, 13.53], [13.17, 1.89, 13.58], [5.66, 1.32, 9.64], [1.09, 1.65, 11.85], [2.34, 13.45, 0.06], [11.9, 6.1, 2.33], [6.7, 3.22, 7.05], [4.14, 4.05, 2.77], [0.26, 8.74, 7.08], [6.27, 0.74, 1.46], [1.84, 7.35, 3.59], [12.03, 8.59, 3.81], [3.53, 1.64, 1.15], [13.84, 2.01, 5.78], [5.8, 14.25, 4.13], [7.8, 0.69, 5.96], [13.07, 11.63, 9.13], [5.52, 11.35, 10.76], [6.96, 8.79, 9.87], [6.56, 8.96, 2.05], [10.28, 1.81, 3.35], [4.5, 14.34, 11.87], [2.55, 9.97, 5.73], [1.19, 6.41, 12.16], [6.45, 6.83, 11.98], [4.61, 5.39, 7.53], [10.93, 11.0, 0.71], [5.23, 10.29, 13.38], [0.19, 5.07, 0.72], [3.46, 13.61, 6.53], [0.53, 3.09, 9.4], [7.46, 7.01, 5.4], [2.0, 13.77, 10.44], [10.58, 5.41, 6.6], [8.04, 11.28, 7.72], [3.71, 2.47, 5.23], [7.4, 0.98, 13.04], [13.71, 10.28, 12.94], [3.26, 9.69, 10.15], [11.96, 7.63, 10.37], [0.55, 12.0, 5.01], [0.16, 13.93, 1.93], [12.1, 3.4, 9.85], [8.19, 4.24, 9.48], [3.68, 2.6, 12.89], [10.05, 0.23, 14.1], [2.66, 9.4, 0.36]], "Se": [[2.44, 4.27, 6.63], [14.24, 8.95, 10.77], [0.23, 2.48, 1.06], [13.07, 13.86, 14.38], [7.44, 6.5, 2.47], [2.41, 11.58, 7.84], [7.28, 3.1, 1.98], [13.45, 5.03, 12.71], [4.89, 6.45, 5.17], [1.83, 5.28, 9.92], [11.41, 8.87, 13.71], [11.08, 9.78, 8.92], [9.11, 6.24, 11.51], [14.1, 11.46, 2.64], [14.12, 0.11, 7.57], [11.72, 4.47, 4.33], [5.83, 4.47, 10.49], [2.93, 0.93, 8.27], [10.45, 8.03, 5.73], [2.57, 5.17, 14.03], [5.77, 12.05, 0.92], [6.18, 9.99, 4.57], [9.69, 9.75, 2.6], [9.38, 12.31, 5.73], [12.76, 6.14, 8.44], [11.35, 2.75, 7.42], [8.21, 1.48, 10.55], [12.37, 0.48, 4.27], [10.97, 2.68, 0.98], [11.87, 0.79, 10.61], [3.79, 7.93, 12.04], [1.7, 11.76, 12.48], [8.93, 12.62, 9.8], [13.14, 10.71, 6.31], [1.6, 1.18, 4.37], [1.59, 4.75, 3.23], [0.5, 8.18, 1.57], [4.27, 7.69, 1.53], [9.6, 14.03, 2.09], [12.15, 12.06, 11.7], [9.0, 12.1, 13.74], [4.85, 8.64, 8.32], [14.19, 7.04, 5.2], [7.45, 8.98, 13.58], [7.95, 6.67, 8.09], [8.13, 4.41, 5.18]]}}, "density": {"method": "The volume that VASP's r²SCAN+rVV10 gave after the learned potential's quench.", "known_error": "It was about 4% under the measured density in 32 chalcogenide glasses and films.", "g_per_cm3": 5.57}, "thermal_conductivity": {"method": "Calculated by the harmonic theory of Allen and Feldman, in r²SCAN+rVV10 without spin, by our plane-wave PAW DFT code. That relaxed the cell's atoms again at its volume, to 0.003 eV/Å, and found its force constants by perturbation theory, at 300 eV and Γ. They were interpolated to 4×4×4 wavevectors, with the long-ranged forces of the Born charges. A mode's diffusivity sums its couplings to the others by the heat flux, and we gave that sum's delta function a Gaussian's standard deviation of 0.32 meV, which is four spacings of the lower half of the modes. The modes have Bose–Einstein statistics, and the structure is frozen at every temperature. Anharmonicity, the long free paths of sound waves, any electrons' heat and a film's interfaces are left out.", "known_error": "It usually reads low, and it failed its check on changes. For about 35 chalcogenide glasses and films at room temperature, it gave a median of about 0.75 of the measured value, and 0.6 to 1.15 for eight in ten. Most bulk selenides read about 0.7, as did Ge₂Sb₂Te₅, the best-measured film, while one laboratory's films and two Te-rich glasses mostly read high. It followed the changes among bulk Ge–Ga–Se glasses, but among like tellurides it did worse than assuming none. Other temperatures are unchecked, and many such glasses soften or crystallise below 600 K.", "at_300_k_w_per_m_k": 0.2, "along_x_y_and_z_at_300_k_w_per_m_k": [0.177, 0.216, 0.205], "by_temperature_w_per_m_k": {"100 K": 0.181, "150 K": 0.192, "200 K": 0.196, "250 K": 0.198, "300 K": 0.2, "400 K": 0.201, "500 K": 0.201, "600 K": 0.202}}, "dielectric_response": {"method": "Perturbation theory in r²SCAN+rVV10 by our DFT code, on one shifted k-point, with the ions' part from the harmonic modes at Γ. One soft mode can dominate that part in a cell.", "known_error": "These weren't checked against measurements, and defect levels in a quenched cell's gap can inflate them. In 99 chalcogenide cells the electronic constant was a median 6% above that of a method in VASP, and the static one 9%. In this cell, the program warned that the k-points may be too few for this response.", "electronic_dielectric_constant": 17.5, "static_dielectric_constant": 49.5, "mean_born_charges_e": {"Sb": 2.31, "Se": -2.71}}, "run_times": ["r²SCAN+rVV10 relaxation, perturbation theory with a field and Allen–Feldman sums in our DFT code (100 atoms): 1,131 s on 16 vCPUs (AMD EPYC)."]}